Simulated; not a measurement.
{"formula": "KGaO2", "space_group": "Pbca", "property": "spin–orbit splittings at the band edges", "method": {"name": "r²SCAN with spin–orbit coupling", "program": "dft", "known_error": "In our tests on 11 semiconductors with no atom heavier than tellurium, r²SCAN's split-off energies were typically 5% under the measured ones (in Carrier and Wei, arXiv:cond-mat/0403409), while its gaps are usually too narrow, and its spin splittings have had only one test against measurement (Sakano et al., arXiv:1205.3005)."}, "notes": ["The bands, and so the gap, were made self-consistent with spin–orbit coupling, with no atom moved.", "The crystal has an inversion, which with time reversal keeps every level twofold, so no band's spins are split.", "Coordinates of k are in the reciprocal axes of the conventional cell.", "The remaining notes are on the crystal's structure and ground state.", "The gap in r²SCAN is typically 20 to 30% too narrow, by our tests."], "caution": "The crystal's structure or ground state is in some doubt; see the notes after the results.", "values": {"r²SCAN_gap_without_the_coupling_eV": 3.91, "r²SCAN_gap_with_the_coupling_eV": 3.91, "valence_top_at": "near k = (0.37, 0, 0)", "conduction_bottom_at": "Γ", "valence_spin_splitting_meV": 0, "valence_spin_splitting_coefficient_α_eV_Å": 0, "conduction_spin_splitting_meV": 0, "conduction_spin_splitting_coefficient_α_eV_Å": 0}, "structure": {"cell": {"a": 5.507, "b": 11.045, "c": 15.817}, "sites": [["K", "8c", 0.3016, 0.2341, 0.1834], ["K", "8c", 0.2571, 0.4831, 0.0613], ["Ga", "8c", 0.2848, 0.2368, 0.4355], ["Ga", "8c", 0.2631, 0.0088, 0.811], ["O", "8c", 0.0585, 0.0212, 0.2143], ["O", "8c", -0.0773, 0.8024, -0.0144], ["O", "8c", 0.1684, 0.6665, 0.8422], ["O", "8c", 0.1509, 0.092, 0.3992]], "relaxed_in": "r²SCAN", "starting_structure": "a calculated one from the Materials Project"}, "ground_state": {"method": "r²SCAN", "program": "dft", "energy_above_hull_meV_per_atom": 0, "magnetic_order": "none"}, "notes_on_the_results": {"notes": ["Without the coupling, neither edge is a threefold level that lies clear of the other bands, so no split-off energy is given.", "The remaining notes are on the crystal's structure and ground state.", "The crystal's relaxation moved far from the starting structure."]}, "run_times": {"this_property": ["r²SCAN+SOC single point with band energies (64 atoms, 8 k-points, with a search for the band edges over many further k-points): 3.0 min on 16 vCPUs (Intel Xeon)."]}}